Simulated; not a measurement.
{"formula": "CsNa2TaO4", "space_group": "I-42m", "property": "relaxed structure and formation energy", "method": {"name": "r²SCAN", "program": "dft", "known_error": "On oxides and halides in our tests, it missed measured formation enthalpies by 0.07 eV per atom and volumes by 1% on average. Its competing phases and elements may have used any of our builds. Put on one zero, their energies agreed within 0.13 meV per atom in nine of ten, but about one magnetic run in fifty ended in another state."}, "notes": ["A learned potential took the relaxation's first steps, and DFT finished it. No distortion of lower symmetry was looked for, except any that an order of spins or orbitals brings, so the crystal may be unstable against one.", "The values with spin–orbit coupling rest on a further run, with no atom moved. All the others leave it out.", "The hull is built from a list of measured and predicted phases of these elements, in the same method. Most of those were relaxed by a learned potential and then loosely by DFT, which in a few left the potential's cell as it was.", "In our tests the cohesive energies of 22 transition metals missed by 0.4 eV per atom on average, and a compound carries its elements' errors in proportion.", "The formation energy is relative to bcc Cs, bcc Na, bcc Ta and O₂ molecules.", "Our list of phases has no other structure of this formula, so none was compared.", "In a wide-gap oxide of Ti, V, Nb, Ta, Mo or W, the gap in r²SCAN is typically 0 to 15% below the measured edge of absorption, by our tests."], "structure": {"cell": {"a": 6.009, "c": 7.949}, "sites": [["Cs", "2a", 0, 0, 0], ["Na", "4d", 0, 0.5, 0.25], ["Ta", "2b", 0, 0, 0.5], ["O", "8i", 0.177, 0.177, 0.3626]], "relaxed_in": "r²SCAN", "before_relaxation": {"source": "a calculated one from the Alexandria database", "space_group": "I-42m", "cell": {"a": 6.064, "c": 8.139}, "sites": [["Cs", "2a", 0, 0, 0], ["Na", "4d", 0, 0.5, 0.25], ["Ta", "2b", 0, 0, 0.5], ["O", "8i", 0.1774, 0.1774, 0.3648]]}}, "values": {"formation_energy_eV_per_atom": -2.433, "energy_above_hull_meV_per_atom": 59, "cohesive_energy_eV_per_atom": 5.2, "band_gap_eV": 4.37, "gap_is_direct": false, "least_direct_gap_eV": 4.39, "density_g_per_cm3": 4.9, "volume_Å3_per_atom": 17.94, "magnetic_order": "none", "formation_energy_with_spin_orbit_eV_per_atom": -2.432, "band_gap_with_spin_orbit_eV": 4.34, "least_direct_gap_with_spin_orbit_eV": 4.34, "dimensions_of_bonding": 3, "is_polar": false, "nearest_neighbours_Å": {"Ta–O": 1.86, "Na–O": 2.39, "Cs–O": 2.95}, "neighbours": {"Cs": "8 O (4 at 2.95 and 4 at 3.25 Å) [distorted CsO₈ triangular dodecahedron]", "Na": "4 O at 2.39 Å [NaO₄, with angles of 98 and 136°]", "Ta": "4 O at 1.86 Å [TaO₄ tetrahedron]", "O": "1 Ta at 1.86 Å, 2 Na at 2.39 Å and 2 Cs at 2.95 and 3.25 Å"}, "shortest_distances_of_other_pairs_Å": {"Cs–Na": 3.6, "Na–Ta": 3.6, "Cs–Ta": 3.97, "Na–Na": 3.97}, "lowest_mixture_of_other_formulas": [{"formula": "Na3TaO4", "space_group": "C2/m", "share_of_atoms": 0.667, "formation_energy_eV_per_atom": -2.521, "structure_is_by_analogy": true}, {"formula": "Cs3TaO4", "space_group": "Pnma", "share_of_atoms": 0.333, "formation_energy_eV_per_atom": -2.432, "structure_is_from": "Alexandria"}], "energy_above_that_mixture_meV_per_atom": 59}, "notes_on_the_results": {"notes": ["Through its 4 O, Na shares corners with 4 Na (Na–O–Na 126°) and 4 Ta. Through its 4 O, Ta shares corners with 8 Na. That count leaves out Cs.", "No moments survive from a start with parallel spins.", "The band gap is indirect, from the zone-boundary point k = (0.5, 0.5, 0) to Γ. The least direct gap lies at Γ. Here k is in the reciprocal axes of the conventional cell."]}, "run_times": {"relaxation_and_ground_state": ["The learned potential PET-MAD, first guess at the structure, which DFT may not use (8 atoms): 15 s on 4 vCPUs (Intel Xeon).", "r²SCAN single point, 3 runs (8 atoms): from 4 s (75 k-points) to 10 s (7×7×7 k-mesh) on 4 vCPUs (Intel Xeon), summing to 23 s.", "r²SCAN relaxation (8 atoms, 75 k-points, 5 steps): 7 s on 4 vCPUs (Intel Xeon).", "r²SCAN single point with band energies, 2 runs (8 atoms, 75 k-points): 8 s (bands at 14 k-points) and 9 s (bands at 60 k-points) on 4 vCPUs (Intel Xeon).", "r²SCAN+SOC single point with band energies (8 atoms, 75 k-points, bands at 8 k-points): 9 s on 4 vCPUs (Intel Xeon).", "Together these used 4.7 vCPU-minutes."]}}